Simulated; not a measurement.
{"formula": "Ti6GaSb", "space_group": "Amm2", "property": "magnetic moments under pressure", "method": {"name": "r²SCAN, from cells of slightly less and more volume with the shape and atoms relaxed, at 0 K", "program": "dft", "known_error": "In our tests of r²SCAN on three strongly magnetic metals, the net moment's fall with pressure was within 12% of the measured one in two of them, but three times too small in YFe₂, and in 29 crystals whose d ln m/d ln V was 1 or more, another meta-GGA found no magnetic order in half, and typically differed by a factor of two in the rest."}, "notes": ["The values leave out spin–orbit coupling.", "The remaining notes are on the crystal's structure and ground state.", "r²SCAN can give a metal moments that are too large, or that the real one lacks, and can choose the wrong order."], "caution": "Some of these results are doubtful; see the notes after them.", "structure": {"cell": {"a": 4.672, "b": 6.155, "c": 9.501}, "sites": [["Ti", "2a", 0, 0, 0], ["Ti", "2b", 0.5, 0, 0.261], ["Ti", "4d", 0, 0.2333, 0.7239], ["Ti", "4e", 0.5, 0.2231, 0.5359], ["Ga", "2a", 0, 0, 0.4593], ["Sb", "2b", 0.5, 0, 0.8017]], "relaxed_in": "r²SCAN", "starting_structure": "a calculated one from the Alexandria database"}, "values": {"log_moment_slope_with_log_volume": 6.1, "hydrostatic_bulk_modulus_GPa": 117}, "ground_state": {"method": "r²SCAN", "program": "dft", "energy_above_hull_meV_per_atom": 14, "magnetic_order": "antiferromagnetic"}, "notes_on_the_results": {"notes": ["With 2% less and more volume (steps of 0.02 in ln V), and the shape and atoms relaxed, in the same magnetic order, the pressure changes by +2.45 and −2.24 GPa, which is a bulk modulus of 117 GPa. Each 1% of volume changes a by 0.27%, b by 0.35% and c by 0.38%.", "The integral of the spin density's size, which is 0.34 μB per atom, changes by −12.41% when squeezed and by +11.97% when stretched, so d ln m/d ln V is 6.10.", "Its elastic constants didn't settle whether the structure is mechanically stable, and these results are for it with its symmetry kept."]}, "run_times": {"this_property": ["r²SCAN relaxation in a fixed cell, 8 runs (16 atoms, 320 k-points, spin-polarised): from 1.7 min (3 steps) to 5.8 min (4 steps) on 16 vCPUs, summing to 32 min."]}}